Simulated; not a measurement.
{"formula": "Mg5Rh2Pd", "space_group": "Pbam", "property": "plasma frequency and Fermi velocity", "method": {"name": "r²SCAN", "program": "The DFT code and BoltzTraP2 26.3.1", "known_error": "In our tests on 28 metals, its plasma frequencies missed the measured ones by 13% in the median and were mostly too high, most of all in the magnets Fe and FeSn, at 1.7 and 2.6 times the measured."}, "notes": ["BoltzTraP2 interpolated the bands from 945 irreducible k-points. The sums over the Fermi surface are at 300 K, without spin–orbit coupling. The plasma frequency is Drude's, unscreened. All electrons are taken to have one mean free path λ, which isn't calculated. Correlations that make electrons heavier are left out."], "values": {"plasma_frequency_eV": 4.02, "rms_fermi_velocity_1e5_m_per_s": 4.79, "resistivity_times_mean_free_path_1e-16_ohm_m2": 15.9, "lowest_plasma_frequency_eV": 3.53, "highest_plasma_frequency_eV": 4.51, "resistivity_times_mean_free_path_along_best_axis_1e-16_ohm_m2": 13.8, "resistivity_times_mean_free_path_along_worst_axis_1e-16_ohm_m2": 19.1}, "structure": {"cell": {"a": 5.532, "b": 10.784, "c": 4.362}, "sites": [["Mg", "2a", 0, 0, 0], ["Mg", "4g", 0.1138, 0.2651, 0], ["Mg", "4h", 0.174, 0.608, 0.5], ["Rh", "4h", 0.1647, 0.8632, 0.5], ["Pd", "2c", 0, 0.5, 0]], "relaxed_in": "r²SCAN", "starting_structure": "a calculated one from the Alexandria database"}, "ground_state": {"method": "r²SCAN", "program": "dft", "energy_above_hull_meV_per_atom": 43, "magnetic_order": "none"}, "notes_on_the_results": {"notes": ["The plasma frequency is 4.51 eV along c, 3.97 along b and 3.53 along a, with a root mean square of 4.02. On their own k-mesh, these sums have 0.44 states per eV and atom at the Fermi level.", "The resistivity times λ is 13.8 × 10⁻¹⁶ Ω m² along c, 15.8 along b and 19.1 along a, with a harmonic mean of 15.9."]}, "run_times": {"this_property": ["r²SCAN single point with band energies, 7 runs (16 atoms, 180 k-points): from 12 s (bands at 64 k-points) to 36 s (bands at 945 k-points) on 16 vCPUs (AMD EPYC), summing to 3.0 min.", "BoltzTraP2, band interpolation and Boltzmann transport, 4 runs (16 atoms): from 4 s (7 bands, 64 irreducible k-points) to 9 s (7 bands, 945 irreducible k-points) on 4 vCPUs (AMD EPYC), summing to 25 s.", "Together these used 50 vCPU-minutes."]}}